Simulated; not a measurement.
{"formula": "BaPt2Si", "space_group": "Pnma", "property": "relaxed structure and formation energy", "method": {"name": "r²SCAN", "program": "our DFT code", "known_error": "On alloys and other crystals with few anions or none in our tests, it missed measured formation enthalpies by 0.05 eV per atom and volumes by 1.5% on average. Its competing phases and elements may have used any of our builds. Put on one zero, their energies agreed within 0.13 meV per atom in nine of ten, but about one magnetic run in fifty ended in another state."}, "notes": ["A learned potential took the relaxation's first steps, and DFT finished it. No distortion of lower symmetry was looked for, except any that an order of spins or orbitals brings, so the crystal may be unstable against one.", "The values with spin–orbit coupling rest on a further run, with no atom moved. All the others leave it out. In our tests on six compounds, our DFT code and VASP differed by 0.01 eV per atom on average in the coupling's effect on the formation energy.", "The hull is built from a list of measured and predicted phases of these elements, in the same method. Most of those were relaxed by a learned potential and then loosely by DFT, which in a few left the potential's cell as it was.", "In our tests the cohesive energies of 22 transition metals missed by 0.4 eV per atom on average, and a compound carries its elements' errors in proportion.", "The states at the Fermi level are averaged over about 0.1 eV.", "A label such as Pt1 counts that element's sites, in the structure's order.", "The formation energy is relative to bcc Ba, fcc Pt and diamond Si.", "Our list of phases has no other structure of this formula, so none was compared."], "values": {"formation_energy_eV_per_atom": -0.983, "energy_above_hull_meV_per_atom": 25, "cohesive_energy_eV_per_atom": 5.5, "band_gap_eV": 0.0, "states_at_fermi_level_per_eV_per_atom": 0.27, "unenhanced_sommerfeld_coefficient_mJ_per_K2_per_mol_of_atoms": 0.64, "density_g_per_cm3": 10.19, "volume_Å3_per_atom": 22.63, "magnetic_order": "none", "formation_energy_with_spin_orbit_eV_per_atom": -0.942, "band_gap_with_spin_orbit_eV": 0.0, "states_at_fermi_level_with_spin_orbit_per_eV_per_atom": 0.27, "dimensions_of_bonding": 3, "is_polar": false, "nearest_neighbours_Å": {"Pt–Si": 2.35, "Ba–Pt": 3.27}, "neighbours": {"Ba": "9 Pt at 3.27 to 3.56 Å, 5 Si (2 at 3.54, 2 at 3.61 and 1 at 3.77 Å) and 2 Ba at 4.12 Å [1 more Pt at 4.07 Å]", "Pt1": "3 Si (1 at 2.39 and 2 at 2.43 Å), 4 Pt (2 at 3.00 and 2 at 3.17 Å) and 4 Ba (1 at 3.46, 1 at 3.49 and 2 at 3.56 Å)", "Pt2": "2 Si at 2.35 Å (143° apart), 2 Pt at 3.17 Å and 5 Ba (2 at 3.27, 2 at 3.31 and 1 at 3.52 Å)", "Si": "5 Pt (2 at 2.35, 1 at 2.39 and 2 at 2.43 Å) [distorted square pyramid]"}, "shortest_distances_of_other_pairs_Å": {"Si–Si": 3.78}, "lowest_mixture_of_other_formulas": [{"formula": "Ba2Pt4Si", "space_group": "I-4m2", "share_of_atoms": 0.583, "formation_energy_eV_per_atom": -0.989, "structure_is_from": "our own calculations"}, {"formula": "BaPt2Si2", "space_group": "C2/c", "share_of_atoms": 0.417, "formation_energy_eV_per_atom": -1.036, "structure_is_by_analogy": true}], "energy_above_that_mixture_meV_per_atom": 25}, "structure": {"cell": {"a": 7.4, "b": 4.431, "c": 11.042}, "sites": [["Ba", "4c", 0.1439, 0.25, 0.1244], ["Pt", "4c", 0.1017, 0.25, 0.4392], ["Pt", "4c", 0.1645, 0.25, 0.8059], ["Si", "4c", 0.4706, 0.25, 0.8629]], "relaxed_in": "r²SCAN", "before_relaxation": {"source": "a calculated one from the Alexandria database", "space_group": "Pnma", "cell": {"a": 7.422, "b": 4.467, "c": 11.107}, "sites": [["Ba", "4c", 0.1426, 0.25, 0.1244], ["Pt", "4c", 0.1073, 0.25, 0.4371], ["Pt", "4c", 0.1685, 0.25, 0.8061], ["Si", "4c", 0.4759, 0.25, 0.8643]]}}, "notes_on_the_results": {"notes": ["The relaxed crystal is itself among the listed phases, one from Alexandria.", "No lower state came from starting with parallel or opposed spins.", "It has no gap, as the valence and conduction bands overlap, by at least 0.49 eV.", "With spin–orbit coupling it has no gap, as the valence and conduction bands overlap by at least 0.44 eV. Without it there is none, as they overlap by at least 0.49 eV. The two overlaps come from different k-points, so a change in them needn't all be the coupling's."]}, "run_times": {"relaxation_and_ground_state": ["The learned potential PET-MAD, first guess at the structure, which DFT may not use (16 atoms): 15 s on 4 vCPUs (AMD EPYC).", "Our DFT code, r²SCAN single point, 12 runs: from 17 s (16 atoms, 96 k-points, light settings) to 72 s (32 atoms, 48 k-points, spin-polarised, light settings) on 4 vCPUs, summing to 7.8 min.", "Our DFT code, r²SCAN relaxation (16 atoms, 120 k-points, 6 steps): 52 s on 4 vCPUs (Intel Xeon 6975P-C).", "Our DFT code, r²SCAN single point with band energies, 3 runs (16 atoms, 126 k-points): from 58 s (bands at 48 k-points) to 1.9 min (bands at 147 k-points) on 4 vCPUs (Intel Xeon), summing to 4.2 min.", "Our DFT code, r²SCAN single point with band energies (16 atoms, 126 k-points, bands at 393 k-points): 37 s on 16 vCPUs (AMD EPYC).", "Our DFT code, r²SCAN single point with density of states (16 atoms, 72 k-points, 576-point k-mesh for the density of states): 42 s on 4 vCPUs (Intel Xeon 6975P-C).", "Our DFT code, r²SCAN+SOC single point with density of states (16 atoms, 72 k-points, 576-point k-mesh for the density of states): 5 s on one H100 GPU.", "Our DFT code, r²SCAN+SOC single point with band energies (16 atoms, 72 k-points, bands at 16 k-points): 48 s on 4 vCPUs (Intel Xeon 6975P-C).", "Together these used 68 vCPU-minutes and 5 s of an H100."]}}